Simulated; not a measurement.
{"series": "Guests in place of Co at the coincidence interface of B20 CoSi(001) with Ti(0001)", "what_changes": "the guest", "about": "These values are gathered from the members' own records, and the series may have further members that aren't given here. A pair of members is compared in the methods that have both. The methods disagree on it if two put it in opposite orders, each by more than any stated margin, and it's otherwise too close to tell if one is within that margin. Signs are counted likewise. A percentage is null where the mean size is within the margin. Agreement between methods doesn't show that they're right.", "quantities": [{"quantity": "segregation energy, in eV: the guest's lowest form at the interface less its lowest in the bulk, so negative where it's bound", "methods_and_checks": ["r²SCAN relaxations, from a learned potential's search, with the other methods as single points on those structures, scaled to their own lattices. They're at 0 K, with one guest in a small periodic cell. A guest is kept to its named sort of site, in the bulk too, though it may prefer another. In our tests on 6 cases at interfaces, twice the area moved the lowest segregation energy by 0.04 eV on average (8% of the mean size, and at most 0.11 eV), and the change in the work of separation by 0.07 eV on average (8% of the mean size, and at most 0.18 eV). Harder searches on other potentials found a form over 0.05 eV lower, in the bulk or at the interface, in none of 20 random cases, and on the faces in 4 of 20. None of those tests had a compound wire or SiO2. The perfect crystal's energy, from which a segregation energy counts, is corrected to a cell of 432 sites, by r²SCAN's change there, in every method. Too few measurements could be compared to pass or fail our segregation energies at interfaces. Against the only one, a loosely measured enthalpy at Al's interface with Al₂O₃, r²SCAN bound the guest too weakly, by 57% of the measured size."], "members": [{"member": "Si in place of Co", "note": "r²SCAN gives CoSi moments here that are probably that functional's error, and which have moved its values at such interfaces by up to about 30%. So the other methods are the better guide. A form at the interface that relaxed about 2.0 eV lower isn't counted, since in it the materials mixed. In r²SCAN, at the interface, the final single point has forces of up to 0.27 eV/Å, so the form may lie somewhat lower. In r²SCAN, at the interface, the cell without the guest is magnetic, which may be an artefact.", "r²SCAN": -1.83, "PBEsol": -1.83, "RPBE": -1.67}, {"member": "Cl in place of Co", "note": "r²SCAN gives CoSi moments here that are probably that functional's error, and which have moved its values at such interfaces by up to about 30%. So the other methods are the better guide. A form at the interface that relaxed about 1.1 eV lower isn't counted, since in it the materials mixed. In r²SCAN, at the interface, the cell without the guest is magnetic, which may be an artefact.", "r²SCAN": -5.93, "PBEsol": -5.6, "RPBE": -5.15}], "agreement": {"margin": 0.05, "all methods": {"on_each_member's_sign": {"agree": 2, "disagree": 0}, "on_each_pair's_order": {"agree": 1, "disagree": 0}}, "PBEsol against r²SCAN": {"on_each_member's_sign": {"agree": 2, "disagree": 0}, "on_each_pair's_order": {"agree": 1, "disagree": 0}, "mean_difference": 0.165, "mean_absolute_difference_as_percent_of_the_mean_size": 4.3, "mean_absolute_difference_in_changes_between_members_as_percent_of_their_mean_size": 8.0}, "RPBE against r²SCAN": {"on_each_member's_sign": {"agree": 2, "disagree": 0}, "on_each_pair's_order": {"agree": 1, "disagree": 0}, "mean_difference": 0.47, "mean_absolute_difference_as_percent_of_the_mean_size": 12.1, "mean_absolute_difference_in_changes_between_members_as_percent_of_their_mean_size": 15.1}}}, {"quantity": "change in the ideal work of separation, in eV for each guest, when the interface is parted into two free faces, with the guest on the face of the wire", "methods_and_checks": ["r²SCAN relaxations, from a learned potential's search, with the other methods as single points on those structures, scaled to their own lattices. They're at 0 K, with one guest in a small periodic cell. A guest is kept to its named sort of site, in the bulk too, though it may prefer another. In our tests on 6 cases at interfaces, twice the area moved the lowest segregation energy by 0.04 eV on average (8% of the mean size, and at most 0.11 eV), and the change in the work of separation by 0.07 eV on average (8% of the mean size, and at most 0.18 eV). Harder searches on other potentials found a form over 0.05 eV lower, in the bulk or at the interface, in none of 20 random cases, and on the faces in 4 of 20. None of those tests had a compound wire or SiO2. This sort missed its lab check, of the sign of a guest's effect on adhesion. With the guest in the lowest form that counted on either face, r²SCAN (in some cases r²SCAN+rVV10) had the right sign in 12 of 13 cases where it lowers a measured adhesion, and in 6 of 11 where it raises one (3 of 11 before we found values on oxides' faces unsound, and stopped counting them). With the guest kept on the wire's face those were 9 of 13 and 9 of 11. Most of the measurements are loose, and a bare face can be far more reactive than a real one."], "members": [{"member": "Si in place of Co", "note": "r²SCAN gives CoSi moments here that are probably that functional's error, and which have moved its values at such interfaces by up to about 30%. So the other methods are the better guide. A form at the interface that relaxed about 2.0 eV lower isn't counted, since in it the materials mixed. In r²SCAN, at the interface, the final single point has forces of up to 0.27 eV/Å, so the form may lie somewhat lower. In r²SCAN, at the interface, the cell without the guest is magnetic, which may be an artefact. In r²SCAN, PBEsol and RPBE, on the faces, the cell without the guest is magnetic, and the guest can change its moments. The clean CoSi parts more easily within itself, so this isn't where the joint would break, and its own atoms may also gain by staying on the other face.", "r²SCAN": -0.31, "PBEsol": -0.51, "RPBE": -0.45}, {"member": "Cl in place of Co", "note": "r²SCAN gives CoSi moments here that are probably that functional's error, and which have moved its values at such interfaces by up to about 30%. So the other methods are the better guide. A form at the interface that relaxed about 1.1 eV lower isn't counted, since in it the materials mixed. In r²SCAN, at the interface, the cell without the guest is magnetic, which may be an artefact. In r²SCAN, PBEsol and RPBE, on the faces, the cell without the guest is magnetic, and the guest can change its moments. The clean CoSi parts more easily within itself, so this isn't where the joint would break, and its own atoms may also gain by staying on the other face.", "r²SCAN": -1.85, "PBEsol": -1.52, "RPBE": -2.11}], "agreement": {"margin": 0.05, "all methods": {"on_each_member's_sign": {"agree": 2, "disagree": 0}, "on_each_pair's_order": {"agree": 1, "disagree": 0}}, "PBEsol against r²SCAN": {"on_each_member's_sign": {"agree": 2, "disagree": 0}, "on_each_pair's_order": {"agree": 1, "disagree": 0}, "mean_difference": 0.065, "mean_absolute_difference_as_percent_of_the_mean_size": 24.5, "mean_absolute_difference_in_changes_between_members_as_percent_of_their_mean_size": 34.4}, "RPBE against r²SCAN": {"on_each_member's_sign": {"agree": 2, "disagree": 0}, "on_each_pair's_order": {"agree": 1, "disagree": 0}, "mean_difference": -0.2, "mean_absolute_difference_as_percent_of_the_mean_size": 18.5, "mean_absolute_difference_in_changes_between_members_as_percent_of_their_mean_size": 7.8}}}, {"quantity": "change in the ideal work of separation, in eV for each guest, when the interface is parted into two free faces, with the guest on the face of the other material", "methods_and_checks": ["r²SCAN relaxations, from a learned potential's search, with the other methods as single points on those structures, scaled to their own lattices. They're at 0 K, with one guest in a small periodic cell. A guest is kept to its named sort of site, in the bulk too, though it may prefer another. In our tests on 6 cases at interfaces, twice the area moved the lowest segregation energy by 0.04 eV on average (8% of the mean size, and at most 0.11 eV), and the change in the work of separation by 0.07 eV on average (8% of the mean size, and at most 0.18 eV). Harder searches on other potentials found a form over 0.05 eV lower, in the bulk or at the interface, in none of 20 random cases, and on the faces in 4 of 20. None of those tests had a compound wire or SiO2. This sort missed its lab check, of the sign of a guest's effect on adhesion. With the guest in the lowest form that counted on either face, r²SCAN (in some cases r²SCAN+rVV10) had the right sign in 12 of 13 cases where it lowers a measured adhesion, and in 6 of 11 where it raises one (3 of 11 before we found values on oxides' faces unsound, and stopped counting them). With the guest kept on the wire's face those were 9 of 13 and 9 of 11. Most of the measurements are loose, and a bare face can be far more reactive than a real one."], "members": [{"member": "Si in place of Co", "note": "r²SCAN gives CoSi moments here that are probably that functional's error, and which have moved its values at such interfaces by up to about 30%. So the other methods are the better guide. A form at the interface that relaxed about 2.0 eV lower isn't counted, since in it the materials mixed. In r²SCAN, at the interface, the final single point has forces of up to 0.27 eV/Å, so the form may lie somewhat lower. In r²SCAN, at the interface, the cell without the guest is magnetic, which may be an artefact. In r²SCAN, PBEsol and RPBE, on the faces, the cell without the guest is magnetic, and the guest can change its moments. The clean CoSi parts more easily within itself, so this isn't where the joint would break, and its own atoms may also gain by staying on the other face.", "r²SCAN": -1.02, "PBEsol": -1.11, "RPBE": -1.04}, {"member": "Cl in place of Co", "note": "r²SCAN gives CoSi moments here that are probably that functional's error, and which have moved its values at such interfaces by up to about 30%. So the other methods are the better guide. A form at the interface that relaxed about 1.1 eV lower isn't counted, since in it the materials mixed. In r²SCAN, at the interface, the cell without the guest is magnetic, which may be an artefact. In r²SCAN, PBEsol and RPBE, on the faces, the cell without the guest is magnetic, and the guest can change its moments. The clean CoSi parts more easily within itself, so this isn't where the joint would break, and its own atoms may also gain by staying on the other face.", "r²SCAN": -3.36, "PBEsol": -3.13, "RPBE": -3.5}], "agreement": {"margin": 0.05, "all methods": {"on_each_member's_sign": {"agree": 2, "disagree": 0}, "on_each_pair's_order": {"agree": 1, "disagree": 0}}, "PBEsol against r²SCAN": {"on_each_member's_sign": {"agree": 2, "disagree": 0}, "on_each_pair's_order": {"agree": 1, "disagree": 0}, "mean_difference": 0.07, "mean_absolute_difference_as_percent_of_the_mean_size": 7.3, "mean_absolute_difference_in_changes_between_members_as_percent_of_their_mean_size": 13.7}, "RPBE against r²SCAN": {"on_each_member's_sign": {"agree": 2, "disagree": 0}, "on_each_pair's_order": {"agree": 1, "disagree": 0}, "mean_difference": -0.08, "mean_absolute_difference_as_percent_of_the_mean_size": 3.7, "mean_absolute_difference_in_changes_between_members_as_percent_of_their_mean_size": 5.1}}}]}